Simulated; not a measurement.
{"capacitor": "A film of polar (Pca2₁) ZrO₂ (001), 8 cation planes thick, at the polar bulk's lattice, between RhAl(110) electrodes", "model": "It's a periodic stack at 0 K, which starts as one domain with abrupt, coherent interfaces, though the search may move their outermost anions. One slab of the electrode joins the film's top to the next image's bottom, which shorts the capacitor. The cell's area is 80.0 Å², each plane has 6 of the film's cations, and the electrodes are strained onto it. Unless a change is named, the film starts stoichiometric, with each face ending in half of a plane of O, one for each outermost cation. Polarisation is counted from the cubic fluorite's, with every O kept between its two planes of cations.", "method": "Plane-wave PAW DFT in VASP 6.6.1 at 520 eV, with 2 irreducible k-points, Gaussian smearing of 0.15 eV and no spin. For each face the learned potential PET-MAD proposed structures, from a basin-hopping search of the registry and the outermost atoms' places, at one orientation of the electrode. Where it found several low ones, they were ranked by three DFT steps each, in a film of 6 cation planes whose middle was held as in the bulk. The whole stack's atoms and its third cell vector were then relaxed in r²SCAN+rVV10, with PET-MAD proposing the steps. Every other method is a single point on that structure. A barrier is the distance from the Fermi level to the film's band edge, extrapolated to its outermost cations along the straight line of the electrostatic potential at its middle's atoms, whose slope is the field. In a polar (001) fluorite that line is fitted with a tail from each face, which falls to 31% a plane, so its field is the one that the middle would have without the faces' distortions. r²SCAN+rVV10's edges are those of a crystal that repeats the film's middle, on a Γ-centred mesh and without spin–orbit coupling. Each other method's edges are those, moved by its difference from r²SCAN+rVV10 in the bulk. r²SCAN+rVV10, PBEsol, LDA and RPBE, whose gaps are too small, are each self-consistent in the whole stack, as is TASK, whose gap is wider. The values with HSE06's edges keep r²SCAN+rVV10's potential and Fermi level in the stack. The polarisation is the Berry phase of the crystal that repeats the middle, and the displacement field adds the electrons' response to the film's field, by PBEsol's optical permittivity. A layer's offset is null where it lacks a fifth or more of the bulk's anions. A contact is a pair within 1.2 times the sum of its covalent radii, and isn't a bond where anions lie between two metals.", "known_errors": "These ideal interfaces miss our marks against measured ones, which are rough, oxidised and full of defects. Our 52 barriers with HSE06's edges are a mean of 0.6 eV (28%) off, counting three that we couldn't calculate as wholly wrong, and their changes between electrodes 0.47 eV (94%), with 71% of signs right. In GaN the Fermi level always came out too near the valence band, by up to 1.2 eV. In our own tests, HSE06 in the whole stack differed from its edges alone by a mean of 0.15 eV, and by up to 0.7 (25%). An electrode twice as thick moved two stacks' barriers by up to 0.07 eV (3%), and Quantum ESPRESSO matched VASP's PBEsol barriers to a mean of 0.01 eV (under 1%). The barriers' changes on switching also miss our mark. Eight are a mean of 0.7 eV (130%) from measured ones, which is worse than guessing no change. SrRuO₃'s screening length on BaTiO₃ is 2.1 and 3.4 times two measured ones. An electrode twice as thick moved two stacks' changes by 0.05 eV (14 and 10%). Faces of nearly the same energy can have very different barriers, and the search can miss a lower one. Between HfO₂, Hf₀.₅Zr₀.₅O₂ and ZrO₂ on one electrode, beyond the usual shift between those films, 30% of the barriers differed by over 0.25 eV (14% of their mean), and the worst by 2.5 eV, which can reverse the change on switching. So such a difference may come from the face that was found, and not from the film or electrode.", "numerical_checks": "The relaxation took 7 DFT points, and left a largest force of 0.017 eV/Å. With the faces' tails fitted, r²SCAN+rVV10's voltage across the film, as the top's barrier less the bottom's, is 0.53 V, where a plain line gives 0.24. A single point with spin ended with no moment over 0.05 µB. A finer k-mesh moves PBEsol's barriers by up to 0.038 eV (1.0% of its gap), and the voltage across the film from 0.485 to 0.437 V (by 10%).", "the_film's_bulk": {"lattice": "stress-free", "atoms_in_its_cell": 12, "that_cell's_r²SCAN+rVV10_edges_A": [5.269, 5.059, 5.081], "angles_deg": [90.0, 90.0, 90.0], "gaps_eV": {"r²SCAN+rVV10": 4.39, "PBEsol": 3.83, "LDA": 3.79, "RPBE": 3.93, "TASK": 5.1, "HSE06": 5.53}, "the_polar_phase's_r²SCAN+rVV10_polarisation_across_the_film_uC_per_cm2": 54.3, "its_PBEsol_optical_permittivity": 5.43}, "the_electrodes": {"crystal": "CsCl-type RhAl", "face": "RhAl(110)", "r²SCAN+rVV10_bulk_a_b_c_A": [2.975, 2.975, 2.975], "principal_strains_to_fit_the_film_percent": [4.1, 2.3], "atomic_planes": 5, "atoms_in_its_first_plane": {"Al": 6, "Rh": 6}}, "on_switching": {"about": "The downward state is the upward one inverted. Each polarity has its own lowest interfaces, so these include any change in their bonding or registry, which a real electrode may not follow. The effective screening length is ε₀ times the barrier's change over the displacement field's, and is negative where that bonding outweighs the imperfect screening.", "either_electrode": {"electron_barrier_with_the_polarisation_pointing_away_less_towards_it_eV": {"r²SCAN+rVV10": -0.53, "PBEsol": -0.48, "LDA": -0.49, "RPBE": -0.5, "TASK": -0.58, "the_methods_agree_in_sign": "yes", "PBEsol_on_a_finer_k-mesh": -0.44}, "r²SCAN+rVV10_effective_screening_length_A": -0.038}}, "polarised_upwards": {"outcome": "It stays polar, with 111% of the bulk's polarisation across its middle.", "between_the_outermost_cation_planes_A": 17.63, "barriers_at_the_bottom_and_top_eV": {"HSE06's edges on r²SCAN+rVV10's line-up": {"for_electrons": [1.94, 2.47], "for_holes": [3.6, 3.08]}, "r²SCAN+rVV10": {"for_electrons": [1.53, 2.06], "for_holes": [2.88, 2.35]}, "PBEsol": {"for_electrons": [1.3, 1.78], "for_holes": [2.55, 2.06]}, "LDA": {"for_electrons": [1.24, 1.73], "for_holes": [2.56, 2.08]}, "RPBE": {"for_electrons": [1.34, 1.84], "for_holes": [2.61, 2.1]}, "TASK": {"for_electrons": [1.83, 2.4], "for_holes": [3.29, 2.71]}, "PBEsol_on_a_finer_k-mesh": {"for_electrons": [1.31, 1.74], "for_holes": [2.54, 2.1]}}, "upward_field_in_the_film_MV_per_cm": {"r²SCAN+rVV10": 3.0, "PBEsol": 2.7, "LDA": 2.8, "RPBE": 2.9, "TASK": 3.3}, "r²SCAN+rVV10_in_the_middle": {"upward_polarisation_of_its_structure_at_no_field_uC_per_cm2": 60.2, "upward_displacement_field_uC_per_cm2": 61.6, "strain_across_the_film_percent": -0.3}, "r²SCAN+rVV10_cation_planes_from_the_bottom": {"height_A": [0.0, 2.53, 5.07, 7.61, 10.14, 12.67, 15.18, 17.63], "cations'_offset_above_their_layer's_anions_A": [null, 0.31, 0.32, 0.32, 0.32, 0.33, 0.34, null], "that_offset_in_the_bulk_A": [0.29, 0.29, 0.29, 0.29, 0.29, 0.29, 0.29, 0.29], "states_at_the_Fermi_level_per_eV_and_cation": [0.051, 0.0022, 0.00014, 1.3e-05, 2.8e-05, 0.00036, 0.0042, 0.076], "cations'_mean_Bader_charge_e": [2.56, 2.68, 2.68, 2.68, 2.68, 2.68, 2.68, 2.43]}, "r²SCAN+rVV10_interfaces": {"bottom": {"outermost_cations_to_the_electrode's_first_plane_A": 2.85, "that_plane's_buckling_A": 0.33, "outermost_non-metals'_heights_beyond_those_cations_A": {"O": [1.1, 1.15, 1.22, 1.26, 1.46, 1.81]}, "contacts_from_the_film_to_the_electrode": [{"pair": "O–Al", "per_nm2": 8.8, "shortest_and_mean_A": [1.76, 1.83]}, {"pair": "O–Rh", "per_nm2": 6.3, "shortest_and_mean_A": [2.22, 2.37]}, {"pair": "Zr–Rh", "per_nm2": 8.8, "shortest_and_mean_A": [2.93, 3.25]}, {"pair": "Zr–Al", "per_nm2": 10.0, "shortest_and_mean_A": [3.05, 3.27]}], "Bader_charge_of_the_electrode's_nearer_half_e_per_nm2": 4.03, "outermost_non-metals'_mean_Bader_charges_e": {"O": -1.45}, "search": "PET-MAD relaxed 192 structures, and DFT tried 4. In J/m² over the chosen one they had 0.00, 0.00, 0.08, 0.02 in r²SCAN+rVV10, roughly, and -0.02, 0.00, 0.02, 0.03 on PET-MAD."}, "top": {"outermost_cations_to_the_electrode's_first_plane_A": 2.55, "that_plane's_buckling_A": 0.44, "outermost_non-metals'_heights_beyond_those_cations_A": {"O": [-0.2, 0.25, 0.4, 0.43, 0.59, 0.72]}, "contacts_from_the_film_to_the_electrode": [{"pair": "O–Al", "per_nm2": 3.8, "shortest_and_mean_A": [1.82, 1.91]}, {"pair": "O–Rh", "per_nm2": 2.5, "shortest_and_mean_A": [2.15, 2.19]}, {"pair": "Zr–Rh", "per_nm2": 12.5, "shortest_and_mean_A": [2.76, 3.09]}, {"pair": "Zr–Al", "per_nm2": 13.8, "shortest_and_mean_A": [2.94, 3.16]}], "the_film_is_reconstructed_here": "Its atoms under the outermost cations lie up to 0.5 Å from the bulk's sites.", "Bader_charge_of_the_electrode's_nearer_half_e_per_nm2": -0.56, "outermost_non-metals'_mean_Bader_charges_e": {"O": -1.35}, "search": "PET-MAD relaxed 192 structures, and DFT tried 4. In J/m² over the chosen one they had 0.03, 0.00, 0.03, 0.05 in r²SCAN+rVV10, roughly, and -0.01, 0.00, 0.01, 0.01 on PET-MAD."}}, "r²SCAN+rVV10_structure": {"formula": "O96Zr48Al30Rh30", "cell_A": [[5.269, 0.0, 0.0], [0.0, 15.177, 0.0], [0.897, -4.723, 31.253]], "only_these_atoms_are_printed": "those from 0.7 Å inside the outermost cations' planes to 3.7 Å outside", "atoms_x_y_z_A": "Rh 2.00 13.18 -2.96; Rh 4.01 0.81 -2.94; Rh 0.19 10.87 -2.94; Rh 3.66 8.41 -2.94; Al 4.76 5.90 -2.92; Rh 1.99 5.95 -2.92; Al 1.09 8.45 -2.85; Al 2.88 10.81 -2.80; Rh 0.24 3.39 -2.80; Al 4.63 13.23 -2.79; Al 2.84 3.40 -2.77; Al 1.25 0.57 -2.63; O 2.25 1.87 -1.81; O 3.90 6.54 -1.46; O 1.44 14.49 -1.26; O 3.74 3.78 -1.22; O 4.15 13.71 -1.15; O 0.92 8.53 -1.10; Zr 2.51 7.59 -0.13; Zr 5.25 10.12 -0.11; Zr 2.57 12.87 -0.05; Zr 4.96 5.05 0.03; Zr 5.20 14.99 0.12; Zr 2.59 2.53 0.14; O 3.44 11.09 0.49; O 0.85 11.77 0.63; O 0.78 1.61 0.67; O 0.83 6.59 0.70; O 2.18 2.05 17.43; Zr 0.19 2.61 17.51; Zr 0.16 7.55 17.57; Zr 2.82 0.15 17.61; Zr 2.81 4.84 17.64; Zr 2.93 9.97 17.70; Zr 0.25 12.70 17.74; O 4.86 0.73 17.88; O 4.70 10.90 18.03; O 1.67 6.41 18.06; O 1.99 11.66 18.22; O 4.24 6.11 18.35; Al 5.25 0.86 19.86; Rh 4.68 3.44 20.08; Al 1.96 11.38 20.09; Al 3.94 6.26 20.13; Rh 1.36 6.22 20.18; Rh 2.93 8.83 20.22; Rh 4.58 11.30 20.22; Al 2.06 3.53 20.23; Al 0.29 8.81 20.27; Rh 1.04 13.79 20.28; Rh 2.70 0.97 20.29; Al 3.68 13.75 20.29"}}, "run_times": ["r²SCAN+rVV10 relaxation of the film's bulk crystal in VASP (12 atoms): 608 s on 32 vCPUs (AMD EPYC).", "r²SCAN+rVV10, PBEsol, LDA, RPBE, TASK band edges of the film's bulk crystal in VASP (12 atoms): 92 s on 32 vCPUs (AMD EPYC).", "HSE06 band edges of the film's bulk crystal in VASP (12 atoms): 2,387 s on 32 vCPUs (AMD EPYC).", "r²SCAN+rVV10 Berry phases and PBEsol optical permittivity of the film's bulk crystal in VASP (12 atoms): 736 s on 32 vCPUs (AMD EPYC).", "r²SCAN+rVV10 relaxation of an electrode's bulk crystal in VASP (2 atoms): 98 s on 16 vCPUs (AMD EPYC).", "search for an interface's structure with the learned potential PET-MAD, 2 runs (132 atoms): 467 to 791 s each on 32 vCPUs (AMD EPYC, Intel Xeon).", "first relaxation of a capacitor with the learned potential PET-MAD, 8 runs (168 to 204 atoms): 17 to 25 s each on 8 vCPUs (AMD EPYC).", "r²SCAN+rVV10 relaxation of a capacitor in VASP, with steps from PET-MAD, 8 runs (168 to 204 atoms): 1,559 to 4,996 s each on 32 vCPUs (AMD EPYC, Intel Xeon).", "r²SCAN+rVV10 single point of a capacitor in VASP, with Bader charges by critic2 (204 atoms): 1,681 s on 32 vCPUs (AMD EPYC).", "PBEsol, LDA, RPBE single points of a capacitor in VASP (204 atoms): 1,630 s on 32 vCPUs (AMD EPYC).", "PBEsol single point of a capacitor in VASP (204 atoms): 1,334 s on 32 vCPUs (AMD EPYC).", "r²SCAN+rVV10 single point of a capacitor with spin in VASP (204 atoms): 3,826 s on 32 vCPUs (AMD EPYC).", "TASK single point of a capacitor in VASP (204 atoms): 1,571 s on 32 vCPUs (AMD EPYC).", "r²SCAN+rVV10 band edges and Berry phase of a crystal that repeats the film's middle in VASP (12 atoms): 127 s on 32 vCPUs (AMD EPYC)."]}